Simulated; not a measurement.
{"material": "amorphous SiO₂/largely crystalline HfO₂ with an oxide layer of 75% Sn and 25% Al", "family": "dipole layers between amorphous silica and largely crystalline hafnia", "design": {"dopant": "Sn", "codopant": "Al", "share": 25}, "added_cations_1e14_per_cm2": {"Al": 1.81, "Sn": 5.44}, "method": "Learned potentials made this structure. NEP89 quenched the two films, and PET-MAD relaxed them, and then, with every mass set to 25 u, melted the middle of the stack at 5000 K, held it at 3200 K for 4.5 ps, cooled it to 1400 K in 9 ps and then to 100 K, and relaxed it. r²SCAN at 500 eV (PAW, Γ point, dipole correction) then relaxed it for up to 12 steps, towards 0.12 eV/Å. Atoms tagged 0 stayed where the potentials put them, and those tagged 2 moved as one body. The undoped stacks' and crystalline oxides' values were calculated beforehand in the DFT code, with the same PAW files. A threshold shift is the vacuum step of a blank, which is the same stack with a layer of HfO₂, less this stack's.", "check_against_measurements": "This method missed its check: for six elements, differences between mean shifts were 0.32 V off, where 0.25 was allowed and predicting no change gives 0.44. That supports a large change's direction, and not its size. The other quantities are unchecked. Measured with Al alone, in other stacks: +40 mV for each 10¹⁴/cm² (Suarez-Segovia et al., IEEE Electron Device Letters), and +0.12 V for 0.56 nm of its oxide (Zheng et al., IEEE Transactions on Electron Devices, 2022). No measured shift was compared for Sn.", "limits": "There is no silicon channel, gate metal or fixed charge, and the layer was put at the interface by hand. The potentials have no explicit long-range electrostatics. PET-MAD's energies favour large dipoles more than r²SCAN's do, so it probably exaggerates differences between layers. The slab's free faces can set its gap. The melt's height is fixed by an assumed volume for each oxide, which the added thickness mostly repeats.", "note": "This is one small glass. Its step scatters from glass to glass by 0.6 to 1.2 V, depending on the layer, so only the mean of many is a prediction. A state's shares are as the DFT code divides it among the atoms, and another division would give other shares.", "zero_of_the_shifts": "The blank only adds HfO₂ to HfO₂, which should shift nothing, yet its vacuum step lies 0.26 ± 0.05 V from that of the stack with no layer, for an unknown cause. So the zero of these shifts is unsure by about that much, and those from the blank were mostly more negative than the measured ones.", "threshold_shift_of_all_cells_V": {"mean": 0.015, "standard_error": 0.067, "cells": 117, "mean_from_the_stack_with_no_layer": 0.282}, "r2SCAN": {"vacuum_step_hafnia_less_silica_eV": -0.983, "slab_gap_eV": 2.691, "highest_filled_state_shares": {"Si": 0.0, "O": 0.96, "Hf": 0.04, "Sn": 0.0, "Al": 0.0}, "lowest_empty_state_shares": {"Si": 0.03, "O": 0.58, "Hf": 0.05, "Sn": 0.33, "Al": 0.02}, "threshold_shift_V": -0.545, "largest_force_left_eV_per_angstrom": 0.191, "dopants": {"Al": {"effective_coordination_number": 3.74, "oxygen_bond_angstrom": 1.782, "share_of_its_oxygens_on_Si": 0.62, "share_of_its_oxygens_on_Hf": 0.25}, "Sn": {"effective_coordination_number": 5.08, "oxygen_bond_angstrom": 2.048, "share_of_its_oxygens_on_Si": 0.22, "share_of_its_oxygens_on_Hf": 0.7}}, "Si_O_Si_bridges": 42, "oxygens_on_one_Si": 12, "O_O_bonds": 0}, "structure_from_the_learned_potentials": {"cell_angstrom": [10.5, 10.5, 29.0], "elements": "Si O O O O O O O O O Si O Si O O Si Si Si O O O O Si O O O O O Si O O Si O O O Si Si O O O O O O O O Si O Si O O Si Si Si O Si Si Si Si O O Si O O Si O O O Si O O Si O O O Hf Hf Hf O O Hf Hf O O O O Hf O O O Hf O O Hf O O O Hf O O Hf Hf Hf O Hf O O O O Hf O Hf O O O Hf Hf O O O O Hf O Hf O Hf O O O O Hf O O O O O O O Hf O O O O Hf Hf O O O Sn O O Al Sn Sn O Sn O O O O Sn Sn O O O O O Al", "tags": "10111111100010110000100100100100111111000100100010111111100011001100011121121111111122221112121212122121122122222111212221212212122211211121122211111111111111111111111", "positions_angstrom": [[6.763, 4.368, 11.957], [1.604, 3.578, 8.706], [9.002, 1.663, 9.648], [9.585, 1.003, 12.064], [7.796, 5.497, 12.465], [8.393, 9.62, 9.835], [7.103, 0.34, 12.187], [6.091, 4.71, 10.474], [5.108, 9.772, 10.906], [5.848, 6.997, 9.069], [1.526, 3.075, 7.173], [8.261, 9.441, 5.442], [8.162, 1.482, 12.669], [1.726, 1.472, 7.108], [9.029, 8.153, 11.968], [1.458, 5.274, 12.744], [8.939, 3.014, 6.088], [4.393, 4.19, 7.115], [9.164, 0.213, 7.565], [5.529, 4.785, 6.057], [3.351, 1.005, 9.959], [5.599, 0.946, 6.27], [9.341, 0.075, 5.947], [1.644, 3.833, 13.372], [7.541, 5.536, 7.626], [2.897, 3.779, 6.509], [4.847, 1.693, 11.953], [0.413, 10.182, 5.685], [8.28, 0.438, 8.885], [3.178, 8.555, 12.509], [4.138, 5.215, 8.348], [7.196, 8.347, 6.074], [1.254, 5.194, 11.102], [8.228, 7.698, 14.346], [0.698, 0.229, 10.108], [10.244, 1.397, 10.646], [1.26, 9.331, 9.511], [5.417, 4.21, 12.896], [1.435, 9.415, 7.925], [3.192, 10.084, 6.037], [8.231, 4.339, 5.385], [2.315, 1.062, 12.403], [5.116, 2.912, 7.811], [6.744, 0.899, 8.6], [8.44, 6.929, 9.774], [7.1, 5.345, 6.067], [7.702, 2.66, 7.112], [7.386, 6.855, 8.57], [2.761, 8.976, 9.984], [7.171, 6.848, 5.386], [1.581, 3.791, 10.315], [4.997, 5.775, 9.754], [3.336, 1.806, 11.352], [7.609, 2.937, 12.206], [3.969, 10.024, 9.765], [9.136, 8.274, 10.371], [5.513, 0.22, 12.155], [1.708, 10.411, 6.669], [7.702, 8.119, 7.603], [9.097, 1.572, 5.296], [5.224, 3.96, 14.462], [2.733, 6.186, 13.166], [4.488, 10.1, 8.266], [6.295, 1.896, 7.409], [0.189, 8.208, 9.908], [0.457, 2.791, 10.858], [5.653, 8.899, 6.092], [4.717, 10.113, 6.657], [10.487, 3.394, 6.599], [3.014, 3.329, 10.946], [3.944, 7.118, 12.538], [4.196, 6.462, 11.012], [4.523, 6.034, 23.704], [3.506, 6.976, 18.394], [3.518, 5.204, 17.134], [5.962, 9.537, 22.177], [9.055, 5.816, 17.664], [2.198, 6.248, 16.041], [4.727, 7.263, 16.221], [7.97, 0.413, 17.042], [5.065, 0.684, 19.061], [8.443, 1.022, 14.226], [3.709, 4.704, 19.307], [0.512, 0.818, 18.038], [2.081, 6.036, 23.652], [0.711, 2.536, 22.172], [9.774, 9.536, 23.703], [4.847, 0.787, 21.886], [2.55, 8.897, 15.274], [7.178, 3.633, 16.659], [3.35, 9.636, 19.362], [10.096, 7.786, 21.889], [6.386, 7.063, 15.268], [4.848, 7.785, 21.89], [6.837, 9.95, 15.631], [10.097, 4.287, 21.888], [10.109, 8.909, 18.034], [2.081, 2.537, 23.645], [5.845, 2.413, 20.002], [8.627, 4.285, 23.281], [5.964, 2.536, 22.182], [5.726, 4.342, 19.421], [9.774, 6.036, 23.703], [1.76, 4.287, 19.531], [9.149, 7.392, 19.09], [4.847, 4.285, 21.889], [2.123, 0.784, 21.69], [0.849, 2.388, 15.435], [0.712, 6.037, 22.177], [2.081, 9.54, 23.65], [3.375, 4.284, 23.278], [7.332, 2.539, 23.659], [7.375, 4.282, 21.696], [5.303, 4.196, 17.432], [2.255, 7.888, 19.667], [3.475, 8.544, 17.039], [7.375, 0.792, 21.697], [3.415, 1.697, 19.0], [7.374, 7.786, 21.696], [4.522, 9.535, 23.701], [3.375, 0.784, 23.275], [2.165, 3.79, 17.53], [5.961, 6.035, 22.179], [6.01, 2.583, 14.981], [3.376, 7.784, 23.279], [7.332, 9.54, 23.65], [10.124, 7.291, 16.599], [2.125, 4.288, 21.691], [1.152, 6.145, 20.005], [8.626, 7.786, 23.279], [9.775, 2.535, 23.701], [10.096, 0.786, 21.885], [3.296, 1.272, 14.884], [4.493, 10.25, 17.112], [4.522, 2.534, 23.704], [7.24, 7.159, 17.318], [0.733, 9.378, 19.991], [1.833, 0.692, 19.551], [7.332, 6.037, 23.652], [10.386, 4.365, 18.286], [6.138, 6.24, 20.024], [2.124, 7.786, 21.695], [0.712, 9.536, 22.176], [8.627, 0.786, 23.28], [6.18, 5.058, 15.212], [7.586, 4.477, 18.44], [0.982, 2.517, 20.079], [2.758, 10.086, 13.674], [0.405, 9.03, 13.942], [1.554, 8.508, 17.777], [8.924, 6.71, 12.962], [9.01, 9.578, 14.322], [5.22, 0.749, 15.506], [5.981, 9.448, 19.907], [7.167, 7.903, 19.358], [5.269, 7.141, 13.501], [3.737, 3.968, 15.112], [0.156, 6.172, 13.442], [8.588, 4.854, 16.019], [0.997, 7.421, 15.077], [0.253, 2.672, 17.219], [8.743, 2.263, 16.954], [9.519, 9.85, 16.258], [6.231, 1.487, 17.414], [4.945, 10.238, 13.632], [8.28, 9.792, 18.599], [2.312, 2.86, 14.669]]}, "structure_after_r2SCAN": {"cell_angstrom": [10.5, 10.5, 29.0], "elements": "Si O O O O O O O O O Si O Si O O Si Si Si O O O O Si O O O O O Si O O Si O O O Si Si O O O O O O O O Si O Si O O Si Si Si O Si Si Si Si O O Si O O Si O O O Si O O Si O O O Hf Hf Hf O O Hf Hf O O O O Hf O O O Hf O O Hf O O O Hf O O Hf Hf Hf O Hf O O O O Hf O Hf O O O Hf Hf O O O O Hf O Hf O Hf O O O O Hf O O O O O O O Hf O O O O Hf Hf O O O Sn O O Al Sn Sn O Sn O O O O Sn Sn O O O O O Al", "tags": "10111111100010110000100100100100111111000100100010111111100011001100011121121111111122221112121212122121122122222111212221212212122211211121122211111111111111111111111", "positions_angstrom": [[6.626, 4.348, 11.941], [1.604, 3.578, 8.706], [8.988, 1.668, 9.642], [9.554, 1.082, 12.077], [7.582, 5.501, 12.537], [8.382, 9.606, 9.803], [7.092, 0.337, 12.153], [6.039, 4.703, 10.433], [5.08, 9.787, 10.892], [5.848, 6.997, 9.069], [1.526, 3.075, 7.173], [8.261, 9.441, 5.442], [8.113, 1.528, 12.647], [1.726, 1.472, 7.108], [8.862, 8.119, 11.908], [1.259, 5.314, 12.718], [8.939, 3.014, 6.088], [4.393, 4.19, 7.115], [9.164, 0.213, 7.565], [5.529, 4.785, 6.057], [3.334, 1.037, 9.928], [5.599, 0.946, 6.27], [9.341, 0.075, 5.947], [1.321, 3.866, 13.364], [7.541, 5.536, 7.626], [2.897, 3.779, 6.509], [4.809, 1.68, 11.934], [0.413, 10.182, 5.685], [8.28, 0.438, 8.885], [3.127, 8.552, 12.424], [4.138, 5.215, 8.348], [7.196, 8.347, 6.074], [1.123, 5.217, 11.066], [7.88, 7.74, 14.322], [0.671, 0.233, 10.122], [10.217, 1.407, 10.654], [1.231, 9.341, 9.511], [5.217, 4.112, 12.777], [1.435, 9.415, 7.925], [3.192, 10.084, 6.037], [8.231, 4.339, 5.385], [2.274, 1.152, 12.369], [5.116, 2.912, 7.811], [6.744, 0.899, 8.6], [8.479, 6.888, 9.722], [7.1, 5.345, 6.067], [7.702, 2.66, 7.112], [7.386, 6.855, 8.57], [2.737, 9.008, 9.98], [7.171, 6.848, 5.386], [1.534, 3.825, 10.306], [4.968, 5.784, 9.736], [3.317, 1.857, 11.306], [7.51, 2.952, 12.149], [3.946, 10.045, 9.752], [9.107, 8.255, 10.352], [5.507, 0.225, 12.136], [1.708, 10.411, 6.669], [7.702, 8.119, 7.603], [9.097, 1.572, 5.296], [4.897, 3.839, 14.318], [2.583, 6.168, 13.084], [4.488, 10.1, 8.266], [6.295, 1.896, 7.409], [0.178, 8.213, 9.939], [0.451, 2.79, 10.835], [5.653, 8.899, 6.092], [4.717, 10.113, 6.657], [10.487, 3.394, 6.599], [2.977, 3.386, 10.949], [3.836, 7.081, 12.505], [4.134, 6.453, 10.974], [4.077, 6.248, 23.584], [3.189, 7.141, 18.303], [3.243, 5.308, 17.021], [5.516, 9.752, 22.058], [8.637, 5.962, 17.747], [1.93, 6.56, 16.004], [4.458, 7.005, 16.125], [7.856, 0.653, 17.28], [4.574, 0.79, 19.015], [8.286, 1.164, 14.215], [3.327, 4.826, 19.134], [-0.157, 1.08, 18.088], [1.635, 6.25, 23.533], [0.266, 2.751, 22.052], [9.328, 9.75, 23.584], [4.401, 1.001, 21.766], [2.19, 8.941, 14.99], [6.803, 3.776, 16.547], [3.004, 9.954, 19.682], [9.65, 8.001, 21.77], [6.254, 6.848, 15.303], [4.402, 7.999, 21.771], [6.787, 10.146, 15.738], [9.651, 4.501, 21.768], [9.818, 8.944, 18.102], [1.635, 2.751, 23.526], [5.301, 2.569, 19.903], [8.182, 4.499, 23.161], [5.519, 2.75, 22.062], [5.358, 4.494, 19.347], [9.328, 6.25, 23.584], [1.352, 4.553, 19.396], [8.741, 7.445, 19.142], [4.401, 4.499, 21.77], [1.677, 0.998, 21.57], [0.658, 2.256, 15.406], [0.267, 6.251, 22.058], [1.636, 9.754, 23.531], [2.929, 4.498, 23.158], [6.886, 2.753, 23.54], [6.929, 4.496, 21.577], [4.962, 4.24, 17.355], [2.056, 8.172, 19.585], [3.132, 8.4, 16.694], [6.929, 1.006, 21.577], [2.914, 1.721, 18.533], [6.928, 8.0, 21.576], [4.076, 9.749, 23.582], [2.929, 0.998, 23.156], [1.73, 4.036, 17.352], [5.516, 6.249, 22.06], [5.72, 2.534, 14.949], [2.93, 7.999, 23.16], [6.886, 9.754, 23.531], [9.857, 7.339, 16.715], [1.679, 4.502, 21.572], [0.803, 6.413, 19.855], [8.181, 8.0, 23.16], [9.33, 2.749, 23.581], [9.65, 1.0, 21.766], [3.158, 1.229, 14.824], [4.216, 10.067, 17.014], [4.077, 2.748, 23.584], [6.872, 7.343, 17.35], [0.36, 9.547, 19.883], [1.39, 0.903, 19.437], [6.886, 6.251, 23.533], [9.983, 4.507, 18.184], [5.718, 6.421, 19.918], [1.679, 8.0, 21.576], [0.266, 9.75, 22.056], [8.182, 1.0, 23.161], [5.798, 4.93, 15.074], [7.212, 4.535, 18.387], [0.671, 2.753, 19.967], [2.808, 10.123, 13.538], [-0.202, 9.042, 14.028], [1.36, 8.86, 17.718], [8.669, 6.78, 12.96], [8.504, 9.688, 14.544], [5.05, 0.728, 15.581], [5.594, 9.631, 19.809], [6.792, 8.102, 19.329], [5.119, 7.091, 13.504], [3.42, 3.904, 14.968], [-0.055, 6.22, 13.416], [7.934, 5.359, 15.962], [0.549, 7.534, 15.034], [-0.031, 2.851, 17.084], [8.437, 2.541, 16.765], [9.218, 9.935, 16.406], [5.94, 1.467, 17.43], [4.94, 10.235, 13.621], [8.044, 9.882, 18.755], [2.048, 2.773, 14.541]]}, "run_times": ["melt and quench of 2 cells with the learned potential PET-MAD, 64 runs (167 atoms): 3,048 to 6,376 s each on 4 vCPUs (AMD EPYC, Intel Xeon).", "r²SCAN relaxation, 128 runs (167 atoms): 121 to 1,069 s each on 16 vCPUs (AMD EPYC, Intel Xeon).", "HSE06 single point, 2 runs (167 atoms): 649 to 962 s each on 16 vCPUs (Intel Xeon)."]}